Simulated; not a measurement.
{"reaction": "Re(SiH3)(CO)5 → Re(CO)5 + SiH3", "what": "Loss of SiH3 from pentacarbonyl(silyl)rhenium as a radical, in the gas", "ligands": {"SiH3": "silyl", "CO": "carbonyl"}, "about": "Each species is calculated as one uncharged molecule in vacuum, in its lowest form found, whatever its form in a real solid, liquid or vapour. Molecules are chosen to fill series, and some have never been made.", "series": ["Loss of X from Re(CO)5X as a radical, in the gas"], "method": {"program": "The DFT code, in Gaussian basis sets, with all electrons and scalar relativity (X2C).", "structures": "Shapes, conformers and spins were searched with the learned potential OrbMol-v2. The lowest few of each spin were then relaxed in PBE0-D3(BJ), which also gave the harmonic vibrations. That used x2c-TZVPPall on C and H, and the energies' basis on other atoms.", "energies": "Single points on those structures, each with a search for lower electronic states, in x2c-TZVPPall (quadruple zeta from K on) with added diffuse functions, and with no counterpoise correction. Open shells are unrestricted, and so is a singlet where that lowers it. Each species has the spin that is lowest in ωB97M-V, which is the main method. ωB97M(2) is a double hybrid. Its second-order term can fail badly for a partly filled d shell, above all in the first row.", "CCSD(T)": "On restricted Hartree–Fock orbitals, in x2c-TZVPPall, plus MP2's change on going to x2c-QZVPPall with added diffuse functions. Hf to Hg instead have cc-pwCVTZ-PP and cc-pwCVQZ-PP, with core potentials. The valence is correlated, with any shells just under it, and the rest is frozen. It isn't extrapolated to a complete basis.", "thermal_terms": "An ideal gas at 1 bar, of rigid rotors with PBE0-D3(BJ)'s unscaled harmonic vibrations. The entropy of modes under about 100 cm⁻¹ is damped by Grimme's formula. Only one conformer counts, so entropies and free energies of floppy molecules are rough. All the methods share these terms, and the spin–orbit shift.", "charges_and_bond_orders": "Intrinsic charges and spin populations come from the DFT code's own form of intrinsic atomic orbitals, and bond orders are Wiberg–Mayer indices in similar orbitals.", "spin_orbit_coupling": "Its shift is that of self-consistent two-component PBE0, in a triple-zeta basis with spin–orbit core potentials on heavy atoms. A light degenerate radical has its first-order lowering instead, and a free F, Cl or Br atom has its hydride's shift plus that lowering (an atom's from the DFT code's built-in PBE atom)."}, "check_against_measurements": "This reaction counts as unchecked, as the check had too few cases like it. On 30 measured transition metals' bond enthalpies (nearly all to F, Cl or methyl, and none of them to Zr or Hf), ωB97M-V is off by a mean of 18 kJ/mol (4.8%), and passes the marks that were set beforehand.", "check_of_the_search": "Of 139 random reactions that were searched again, with 2.5 times the effort and other random starts, 0 of 263 species and 2 of 32 saddles came out over 4 kJ/mol lower. The largest fall in a barrier was 41 kJ/mol (13%). The reaction enthalpies moved by a mean of 0.1 kJ/mol (0.04%). That leaves out 1 whose repeat hadn't ended.", "products_less_reactants": {"enthalpy_at_298_K_kJ_per_mol": {"ωB97M-V": 296.7, "PBE0-D3(BJ)": 275.8, "r²SCAN-D4": 261.4, "ωB97M(2)": 302.1, "CCSD(T)": 291.6}, "agreement": "The 5 values agree on its sign. They span 41 kJ/mol, or 14% of ωB97M-V's.", "its_parts_kJ_per_mol": {"ωB97M-V electronic energy": 307.3, "spin–orbit shift": -0.8, "PBE0-D3(BJ) zero-point energy": -11.6, "heating to 298 K": 1.8}, "PBE0-D3(BJ)_entropy_at_298_K_J_per_mol_K": 157, "ωB97M-V_Gibbs_energy_at_1_bar_kJ_per_mol": {"298 K": 250, "500 K": 216, "700 K": 183}, "D3(BJ)_dispersion's_part_of_PBE0's_value_kJ_per_mol": 12.5}, "the_broken_bond_in_PBE0-D3(BJ)": {"ligand": "SiH3", "distances_Å": {"Re–Si": 2.578}, "bond_order": 0.5, "relaxed_force_constant_N_per_m": 134, "ligand's_intrinsic_charge_e": -0.19, "ligand's_Bader_charge_e": -0.04, "electronic_energy_to_part_the_unrelaxed_fragments_kJ_per_mol": 295, "their_relaxation_afterwards_kJ_per_mol": {"the rest": -5, "the ligand": -4}}, "ceilings_on_the_rate": {"method": "A rough ceiling, as no path was searched: the equilibrium constant, times the rate at which the two products would rejoin if every collision of hard spheres 5 Å across did so, and at most kT/h. A barrier to rejoining, a change of spin or the need to line up makes the real rate lower, perhaps by powers of ten. It's the forward rate alone, in the high-pressure limit, so a small molecule at a reactor's pressure can be far slower, and a surface far faster. The rates aren't checked against measurements, and an error of 10 kJ/mol changes one 8-fold at 300 °C. The methods share their entropies, whose error can be tenfold too, and isn't in the spread.", "200 °C": {"log10_of_the_rate_per_s": {"ωB97M-V": -14.5, "PBE0-D3(BJ)": -12.2, "r²SCAN-D4": -10.6, "ωB97M(2)": -15.1, "CCSD(T)": -13.9}, "spread_across_methods_in_powers_of_ten": 4.5, "in_ωB97M-V": {"set_by": "the products' parting", "ΔH_kJ_per_mol": 295, "log10_of_the_prefactor_of_exp(−ΔH/RT)_per_s": 18.1}}, "300 °C": {"log10_of_the_rate_per_s": {"ωB97M-V": -8.8, "PBE0-D3(BJ)": -6.9, "r²SCAN-D4": -5.6, "ωB97M(2)": -9.3, "CCSD(T)": -8.3}, "spread_across_methods_in_powers_of_ten": 3.7, "in_ωB97M-V": {"set_by": "the products' parting", "ΔH_kJ_per_mol": 294, "log10_of_the_prefactor_of_exp(−ΔH/RT)_per_s": 18.0}}, "400 °C": {"log10_of_the_rate_per_s": {"ωB97M-V": -4.8, "PBE0-D3(BJ)": -3.1, "r²SCAN-D4": -2.0, "ωB97M(2)": -5.2, "CCSD(T)": -4.4}, "spread_across_methods_in_powers_of_ten": 3.2, "in_ωB97M-V": {"set_by": "the products' parting", "ΔH_kJ_per_mol": 293, "log10_of_the_prefactor_of_exp(−ΔH/RT)_per_s": 18.0}}}, "species": [{"species": "Re(SiH3)(CO)5", "name": "pentacarbonyl(silyl)rhenium", "formula": "C5H3O5ReSi", "spin": "singlet", "spins_tried": ["singlet", "triplet", "quintet"], "starts_relaxed": {"by the learned potential": 28, "by DFT, until clearly higher": 4}, "in_PBE0-D3(BJ)": {"bonds_to_the_centre": [{"ligand": "SiH3", "count": 1, "distances_Å": {"Re–Si": 2.578}, "bond_order": 0.5, "relaxed_force_constant_N_per_m": 134, "ligand's_intrinsic_charge_e": -0.19}, {"ligand": "CO", "count": 4, "distances_Å": {"Re–C": 1.989}, "bond_order": 0.82, "relaxed_force_constant_N_per_m": 279, "ligand's_intrinsic_charge_e": -0.03}, {"ligand": "CO", "count": 1, "distances_Å": {"Re–C": 1.969}, "bond_order": 0.89, "relaxed_force_constant_N_per_m": 303, "ligand's_intrinsic_charge_e": -0.06}], "angles_degrees": {"C–Re–C": [89, 90, 95, 169], "C–Re–Si": [84, 85, 179]}, "centre's_charge_e": {"intrinsic": 0.37, "Bader": 1.07}, "dipole_moment_D": 1.18, "highest_filled_level_eV": -7.81, "orbital_gap_eV": 5.9, "zero_point_energy_kJ_per_mol": 177.8, "entropy_at_298_K_J_per_mol_K": 507, "strongest_harmonic_infrared_bands_[cm⁻¹,km/mol]": [[621, 195], [894, 352], [2112, 4148], [2177, 181], [2189, 361]], "atoms_Å": "Re 0.000 0.000 0.000; Si 0.376 1.425 2.115; H 0.768 2.827 1.794; H 1.460 0.871 2.976; H -0.840 1.511 2.972; C -0.191 1.746 -0.934; O -0.292 2.766 -1.423; C -1.925 0.070 0.495; O -3.011 0.137 0.819; C 1.975 0.133 -0.194; O 3.104 0.236 -0.262; C -0.271 -1.096 -1.613; O -0.425 -1.731 -2.546; C 0.245 -1.541 1.233; O 0.392 -2.389 1.974"}}, {"species": "Re(CO)5", "name": "pentacarbonylrhenium", "formula": "C5O5Re", "spin": "doublet", "⟨S²⟩_in_ωB97M-V": 0.758, "spins_tried": ["doublet", "quartet"], "starts_relaxed": {"by the learned potential": 22, "by DFT, until clearly higher": 4}, "in_PBE0-D3(BJ)": {"bonds_to_the_centre": [{"ligand": "CO", "count": 4, "distances_Å": {"Re–C": 1.99}, "bond_order": 0.85, "relaxed_force_constant_N_per_m": 274, "ligand's_intrinsic_charge_e": -0.09}, {"ligand": "CO", "count": 1, "distances_Å": {"Re–C": 1.908}, "bond_order": 1.09, "relaxed_force_constant_N_per_m": 376, "ligand's_intrinsic_charge_e": -0.08}], "angles_degrees": {"C–Re–C": [89, 95, 169]}, "centre's_charge_e": {"intrinsic": 0.42, "Bader": 1.19}, "centre's_intrinsic_spin_population": 0.33, "dipole_moment_D": 0.62, "highest_filled_level_eV": -5.99, "orbital_gap_eV": 2.3, "zero_point_energy_kJ_per_mol": 110.8, "entropy_at_298_K_J_per_mol_K": 446, "strongest_harmonic_infrared_bands_[cm⁻¹,km/mol]": [[417, 62], [605, 106], [615, 98], [2086, 1033], [2094, 3884]], "atoms_Å": "Re 0.000 0.000 0.000; C -1.432 -1.241 -0.609; O -2.253 -1.944 -0.964; C 1.252 -0.836 -1.302; O 1.965 -1.307 -2.054; C 1.324 1.452 0.314; O 2.078 2.288 0.485; C -1.360 1.047 1.007; O -2.141 1.651 1.574; C 0.545 -1.066 1.486; O 0.871 -1.705 2.376"}}, {"species": "SiH3", "name": "silyl radical", "formula": "H3Si", "smiles": "[SiH3]", "spin": "doublet", "⟨S²⟩_in_ωB97M-V": 0.751}], "run_times": ["search over shapes, conformers and spins, with the learned potential OrbMol-v2, 3 runs (4 to 15 atoms): 11 to 101 s each on 4 vCPUs (AMD EPYC).", "PBE0-D3(BJ) relaxations and vibrations, in the DFT code, 2 runs (11 to 15 atoms): 1,449 to 1,487 s each on 8 vCPUs (AMD EPYC).", "single points in four functionals, with PBE0's charges and bond orders, in the DFT code, 2 runs (11 to 15 atoms): 106 to 290 s each on 8 vCPUs (AMD EPYC).", "PBE0-D3(BJ) relaxations and vibrations, in the DFT code (4 atoms): 9 s on 4 vCPUs (AMD EPYC).", "single points in four functionals, with PBE0's charges and bond orders, in the DFT code (4 atoms): 11 s on 4 vCPUs (AMD EPYC).", "PBE0 single points without and with spin–orbit coupling, in the DFT code, 2 runs (11 to 15 atoms): 17 to 29 s each on 8 vCPUs (AMD EPYC).", "CCSD(T) in a triple-zeta basis, and MP2 in a quadruple-zeta one, in the DFT code, 2 runs (11 to 15 atoms): 27 to 67 s each on one H200.", "PBE0 single points without and with spin–orbit coupling, in the DFT code (4 atoms): 4 s on 4 vCPUs (AMD EPYC).", "CCSD(T) in a triple-zeta basis, and MP2 in a quadruple-zeta one, in the DFT code (4 atoms): 4 s on 4 vCPUs (AMD EPYC).", "PBE0-D3(BJ) single points of the two unrelaxed fragments, in the DFT code (11 atoms): 19 s on 8 vCPUs (AMD EPYC)."]}